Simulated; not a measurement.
{"formula": "InOCl", "space_group": "Pmmn", "property": "electronic permittivity and Born charges", "method": {"name": "HSE06 perturbation theory, with the ions held, on the structure from r²SCAN+rVV10", "program": "dft", "known_error": "In our tests of HSE06 on 19 crystals without moments, the electronic permittivity was typically 2% from the measured one, and at worst 35% too low."}, "notes": ["The indices and the reflectance, at normal incidence, hold well below the gap and above the vibrations, and the polarisability is by Clausius and Mossotti's relation. A single permittivity is a mean over directions, and the single index and the reflectance follow from the mean electronic permittivity. The principal indices are listed lowest first, and the birefringence is their spread.", "Tensors have x along a and y in the plane of a and b, and a Born tensor is that of the atom at its site's listed position, with a row for each direction of the field.", "The structure's stability wasn't tested in HSE06.", "The remaining notes are on the crystal's structure and ground state.", "The gap in r²SCAN+rVV10 is typically 20 to 30% too narrow, by our tests."], "caution": "The crystal's structure or ground state is in some doubt; see the notes after the results.", "values": {"electronic_permittivity": 3.34, "refractive_index": 1.83, "principal_refractive_indices": [1.784, 1.784, 1.91], "birefringence": 0.126, "reflectance_below_the_gap": 0.086, "electronic_polarisability_Å3_per_formula_unit": 6.07, "electronic_permittivity_tensor": [[3.65, 0, 0], [0, 3.18, 0], [0, 0, 3.18]], "born_charges_e": [{"site": "In", "mean": 3.19, "tensor": [[3.7, 0, 0], [0, 3.21, 0], [0, 0, 2.65]]}, {"site": "O", "mean": -2.12, "tensor": [[-2.13, 0, 0], [0, -2.68, 0], [0, 0, -1.55]]}, {"site": "Cl", "mean": -1.06, "tensor": [[-1.57, 0, 0], [0, -0.52, 0], [0, 0, -1.1]]}]}, "structure": {"origin_choice": 2, "cell": {"a": 3.533, "b": 4.077, "c": 8.064}, "sites": [["In", "2a", 0.25, 0.25, 0.1233], ["O", "2b", 0.25, 0.75, 0.0459], ["Cl", "2b", 0.25, 0.75, 0.6535]], "relaxed_in": "r²SCAN+rVV10", "starting_structure": "a calculated one from the Materials Project"}, "ground_state": {"method": "r²SCAN+rVV10", "program": "dft", "energy_above_hull_meV_per_atom": 0, "magnetic_order": "none"}, "notes_on_the_results": {"notes": ["Light that passes straight through the layers has indices of 1.784 and 1.910, which differ by 0.126.", "The remaining notes are on the crystal's structure and ground state.", "Learned potentials relaxed some other structures of this formula and put them higher, and DFT didn't calculate them, so one may still be lower."]}, "run_times": {"this_property": ["HSE06 single point (6 atoms, 24 k-points): 4 s on 16 vCPUs (AMD EPYC).", "HSE06 DFPT permittivity and Born charges with their ground state (6 atoms, 24 k-points, 96-point k-mesh for the field's response in a reduced basis, 320-point k-mesh for the sum of the electric susceptibility, 24-point k-mesh for the exact exchange in that response): 12 min on 16 vCPUs (Intel Xeon).", "Together these used 3.4 vCPU-hours."]}}